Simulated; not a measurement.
{"formula": "Li3MnO4", "space_group": "Pmn2_1", "property": "magnetic ground state among collinear orders", "method": {"name": "r²SCAN+U (U = 1.7 eV on Mn)", "program": "dft", "known_error": "On oxides and halides with a U in our tests, it told rightly whether a magnet has a net moment or is an antiferromagnet in 158 of 184, missed measured ordered moments by 0.3 μB on average, and gave an order to 10 of 11 that really have none. Its competing phases and elements may have used one too. Put on one zero, their energies agreed within 0.13 meV per atom in nine of ten, but about one magnetic run in fifty ended in another state."}, "notes": ["The moments are spins alone, and a site's is that within a sphere whose radius is about 0.4 of its atom's shortest bond.", "In our tests on oxides, the gap in r²SCAN with a U missed measured ones by 0.5 eV on average, and was about as often too wide as too narrow."], "caution": "Some of these results are doubtful; see the notes after them.", "values": {"magnetic_order": "ferromagnetic", "kind_of_order_is_decided_in_this_method": false, "net_moment_μB_per_formula_unit": 2.0, "magnetisation_T": 0.28, "site_moments_μB": {"Mn": 1.58}, "list_of_orders": [{"order": "spins opposed in half of the Mn–Mn pairs at 4.38 Å, all at 4.92 Å and all at 6.25 Å", "energy_meV_per_magnetic_atom": 0.0}, {"order": "spins opposed in half of the Mn–Mn pairs at 4.38 Å, all at 4.92 Å and none at 6.25 Å", "energy_meV_per_magnetic_atom": 0.0}, {"order": "parallel spins", "energy_meV_per_magnetic_atom": 0}, {"order": "spins opposed in half of the Mn–Mn pairs at 4.38 Å and none at 4.92 Å", "energy_meV_per_magnetic_atom": 0.6}, {"order": "spins opposed in all of the Mn–Mn pairs at 4.38 Å and none at 4.92 Å", "energy_meV_per_magnetic_atom": 1.2}]}, "structure": {"cell": {"a": 6.254, "b": 5.373, "c": 4.915}, "sites": [["Li", "2a", 0, 0.162, 0], ["Li", "4b", 0.2476, 0.3296, 0.4992], ["Mn", "2a", 0, 0.8282, 0.4915], ["O", "2a", 0, 0.1277, 0.5982], ["O", "2a", 0, 0.8239, 0.1471], ["O", "4b", 0.223, 0.6795, 0.6006]], "relaxed_in": "r²SCAN+U (U = 1.7 eV on Mn)", "starting_structure": "a calculated one from the Materials Cloud three-dimensional crystals database, as copied in the data set Massive Atomic Diversity"}, "ground_state": {"method": "r²SCAN+U", "program": "dft", "energy_above_hull_meV_per_atom": 60}, "notes_on_the_results": {"notes": ["By their coarse meshes of k-points, the list's energies can be several meV off.", "The magnetic order is undecided, since the lowest states are too close to rank with confidence. One of them has opposed spins and no net moment, and the values are for another.", "This is the lowest state found from 11 collinear starts. The list's distances and energies, per Mn, are from rougher runs with fewer k-points, on the structure relaxed from parallel spins. With the full k-points, and relaxed only where that promised a gain, the best other state lies within 0.1 meV per Mn of it. The gap depends on the order: in r²SCAN+U and on the same k-points, another state, with opposed spins and no net moment, has a gap that is 0.32 eV wider. The list leaves out further states, from +1.8 up.", "The electrons with a U may settle in several states, and this is the lowest that a search found in this cell."]}}